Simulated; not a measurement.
{"formula": "HgCd2", "space_group": "I4/mmm", "property": "plasma frequency and Fermi velocity", "method": {"name": "r²SCAN", "program": "The DFT code and BoltzTraP2 26.3.1", "known_error": "In our tests on 28 metals, its plasma frequencies missed the measured ones by 13% in the median and were mostly too high, most of all in the magnets Fe and FeSn, at 1.7 and 2.6 times the measured."}, "notes": ["BoltzTraP2 interpolated the bands from 1881 irreducible k-points. The sums over the Fermi surface are at 300 K, without spin–orbit coupling. The plasma frequency is Drude's, unscreened. All electrons are taken to have one mean free path λ, which isn't calculated. Correlations that make electrons heavier are left out."], "values": {"plasma_frequency_eV": 7.76, "rms_fermi_velocity_1e5_m_per_s": 13.5, "resistivity_times_mean_free_path_1e-16_ohm_m2": 11.4, "lowest_plasma_frequency_eV": 7.62, "highest_plasma_frequency_eV": 7.83, "resistivity_times_mean_free_path_along_best_axis_1e-16_ohm_m2": 11.3, "resistivity_times_mean_free_path_along_worst_axis_1e-16_ohm_m2": 11.4}, "structure": {"cell": {"a": 3.984, "c": 8.624}, "sites": [["Hg", "2a", 0, 0, 0], ["Cd", "4e", 0, 0, 0.3338]], "relaxed_in": "r²SCAN", "starting_structure": "a calculated one from the Materials Project"}, "ground_state": {"method": "r²SCAN", "program": "dft", "energy_above_hull_meV_per_atom": 0, "magnetic_order": "none"}, "notes_on_the_results": {"notes": ["The plasma frequency is 7.83 eV in the ab plane and 7.62 along c, with a root mean square of 7.76.", "The resistivity times λ is 11.4 × 10⁻¹⁶ Ω m² in the ab plane and 11.3 along c, with a harmonic mean of 11.4."]}, "run_times": {"this_property": ["r²SCAN single point with band energies, 8 runs (3 atoms, 600 k-points): from 7 s (bands at 105 k-points) to 14 s (bands at 940 k-points) on 4 vCPUs (AMD EPYC), summing to 83 s.", "BoltzTraP2, band interpolation and Boltzmann transport, 4 runs (3 atoms, 4 bands): from 8 s (105 irreducible k-points) to 24 s (1,881 irreducible k-points) on 4 vCPUs (Intel Xeon), summing to 51 s.", "Together these used 8.9 vCPU-minutes."]}}